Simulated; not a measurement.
{"formula": "Co2VGa", "space_group": "Fm-3m", "property": "relaxed structure and ground state", "method": {"name": "BLYP", "program": "dft", "in_general": "The crystal is relaxed with density functional theory in a plane-wave PAW code, using BLYP, a GGA functional, with spin. DFT starts from a learned potential's guess (PET-MAD or PET-OMat) where that lies near the starting structure, and from the starting structure too where the guess goes far. A few collinear magnetic orders are tried wherever a moment survives, and the relaxation keeps the starting symmetry unless such an order lowers it. All this is at 0 K, for perfectly ordered crystals, without zero-point energy, spin–orbit coupling, a Hubbard U or long-range dispersion forces."}, "values": {"volume_Å3_per_atom": 12.45, "density_g_per_cm3": 7.95, "formation_energy_eV_per_atom": -0.22, "band_gap_eV": 0.0, "magnetic_order": "ferromagnetic", "net_spin_moment_μB_per_formula_unit": 2.0, "largest_atomic_spin_moment_μB": 0.94}, "structure": {"cell": {"a": 5.841}, "sites": [["Co", "8c", 0.25, 0.25, 0.25], ["V", "4a", 0, 0, 0], ["Ga", "4b", 0.5, 0.5, 0.5]], "relaxed_in": "BLYP", "starting_structure": "a measured one from the Crystallography Open Database", "before_relaxation": {"space_group": "Fm-3m", "cell": {"a": 5.782}, "sites": [["Co", "8c", 0.25, 0.25, 0.25], ["V", "4a", 0, 0, 0], ["Ga", "4b", 0.5, 0.5, 0.5]]}}, "measured": ["Measured at an unlisted temperature: a = 5.782 Å (Dopovidi Akademii Nauk Ukrains'koi RSR, page 1329, 1962; COD 1524871). The relaxed volume is 3.1% larger."], "notes_on_the_results": {"notes": ["Relaxed Co₂VGa: space group Fm-3m, 4 atoms in the primitive cell, 12.45 Å³ per atom, 7.95 g/cm³", "Neighbours: Co has 4 V at 2.53 Å, 4 Ga at 2.53 Å and 6 Co at 2.92 Å. V has 8 Co at 2.53 Å and 6 Ga at 2.92 Å. Ga has 8 Co at 2.53 Å and 6 V at 2.92 Å.", "Formation energy: −0.220 eV per atom, from ferromagnetic hcp Co (space group P6_3/mmc), bcc V (space group Im-3m) and α-Ga (space group Cmce).", "Magnetism: ferromagnetic, with a net moment of 2.00 μB per formula unit (μ₀M = 0.468 T). The moments within atomic spheres, whose radii are about 0.4 of each atom's shortest bond and so grow with it, are Co 0.94, V 0.19 μB.", "This is the lowest state found from eight collinear starts. On the structure relaxed from parallel spins, rougher runs with fewer k-points give the states these energies in meV per Co, by the share of Co–Co pairs that are opposed: parallel, 0; 1/6 at 2.92 Å, +45; 2/3 at 2.92 Å, +74; half at 2.92 Å, +75. With each relaxed and with the full k-points, the best other state of short period lies 72 meV per Co higher. An order that turns over less often, as with two layers up and two down, or unevenly, as with one spin in four, lies closer to parallel spins, at +45 meV per Co in the rougher runs, but isn't counted as the best other state. The list leaves out further states, from +78 up.", "Band gap (BLYP): none, so it is a metal. The density of states at the Fermi level, averaged over about 0.1 eV, is 0.40 per eV per atom. Its spin polarisation is 100%, in favour of the majority spin. It is a half-metal: the minority spin has a gap of 0.24 eV, with the Fermi level 0.13 eV above the gap's lower edge."]}, "run_times": {"this_calculation": ["BLYP single point, 10 runs: from 5 s (4 atoms, 6×6×6 k-mesh, spin-polarised) to 19 s (8 atoms, 864 k-points, spin-polarised) on 4 vCPUs (Intel Xeon), summing to 98 s.", "BLYP relaxation, 7 runs: from 5 s (4 atoms, 9×9×9 k-mesh, 5 steps) to 41 s (8 atoms, 392 k-points, spin-polarised, 10 steps) on 4 vCPUs (Intel Xeon), summing to 2.3 min.", "BLYP single point, 2 runs (4 atoms, 9×9×9 k-mesh, spin-polarised, light settings): 8 to 17 s each on 4 vCPUs (Intel Xeon).", "BLYP single point with band energies, 2 runs (4 atoms, 16×16×16 k-mesh, spin-polarised): 7 s (bands at 5 k-points) and 9 s (bands at 145 k-points) on 4 vCPUs (Intel Xeon).", "Together these used 18 vCPU-minutes."]}}